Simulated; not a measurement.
{"material": "Fm-3m NiSi₂(111) on Fm-3m Ag(111)", "family": "joints between two conductors", "design": {"substrate": "Ag", "film": "NiSi2", "fit": 1}, "method": "One abrupt interface between two stoichiometric slabs in vacuum, at 0 K, with the film strained to the substrate. Indices are on the axes of each space group's standard setting. Each crystal was relaxed beforehand in r²SCAN+rVV10 in VASP. The learned potential PET-MAD ranked its faces and endings, and with D3 chose the arrangement, and but for magnetic metals and some other magnets set the film's thinning and inner displacements and each slab's far face, which DFT holds as they are. r²SCAN+rVV10 in our DFT code (PAW, 480 eV, dipole correction) relaxed up to 6 Å on each side of the interface, and the same atoms of each slab alone, for up to three pairs of endings. The values are those of the pair with the highest work of separation less the cost of its two cuts, which is the potential's less what the bare slabs gain in DFT.", "check_against_measurements": {"summary": "The works were compared with published values for 30 pairs. The 6 pairs of solid elements, whose values rest on estimated surface energies, were 0.27 J/m² off (root mean square), but the 24 of a metal on a carbide, nitride or boride, mostly measured as liquid drops and then raised by 28% (the median by which the solid metals' calculated surface energies exceed their liquids' measured surface tensions), were 1.3 J/m² too high on average, and their differences hardly beat predicting none (1.15 against 1.26 J/m²). The work functions of 41 faces, nearly all of elements, were 0.31 eV off, and 0.11 eV too low on average. Works between other compounds, and the distance, are unchecked. About a fifth of the library was added after this comparison: most of its magnets, ordered alloys and semimetals, every crystal of over 24 atoms, and those with Pr, Nd or a noble gas.", "properties": {"work of separation": {"bar": "missed, with an error in a change of 1.18 J/m², against a bar of 0.45 and 1.44 for predicting no change", "least_change_taken_as_resolved": "1.45 J/m²"}, "contact potential": {"bar": "missed, with an error in a change of 0.41 eV, against a bar of 0.30 and 0.82 for predicting no change", "least_change_taken_as_resolved": "0.45 eV"}}}, "warnings": ["Nothing tests how far the two crystals would react in time, or whether this interface could be grown. Other faces, endings or oxygen contents can give very different values."], "substrate": {"formula": "Ag", "space_group": "Fm-3m", "lattice_lengths_A": [4.083, 4.083, 4.083], "face": "(111)", "cells_in_the_ending": 1, "outer_planes_before_relaxing": "Ag, Ag at 2.4 Å", "bare_work_function_eV": 4.51}, "film": {"formula": "NiSi2", "space_group": "Fm-3m", "lattice_lengths_A": [5.375, 5.375, 5.375], "face": "(111)", "cells_in_the_ending": 1, "outer_planes_before_relaxing": "Si, Ni at 0.8 Å, Si at 1.6 Å", "on_the_relaxed_bare_face": "each element's outermost atom lies at a depth of 0.0 Å for Si and 0.7 Å for Ni", "note": "The lattice lengths are the unstrained crystal's, and the bare levels the strained film's.", "bare_work_function_eV": 4.68}, "fit": "4 cells of NiSi₂(111) on 7 of Ag(111), with [1-10] along [2-31], in 50.5 Å² and 83 atoms; the film is strained by +0.5% and +0.5% in the plane and −0.2% along its normal", "values": {"work_of_separation_J_per_m2": 2.07, "shortest_distance_across_A": 2.44, "contact_potential_eV": 0.17}, "standard_errors": {}, "definitions": {"work_of_separation_J_per_m2": "The energy to part the interface into two relaxed slabs, with the film still strained.", "shortest_distance_across_A": "The shortest distance between an atom of the substrate and one of the film.", "contact_potential_eV": "The film's work function less the substrate's, on the bare faces that join."}, "search": ["the learned potential PET-MAD, with D3's dispersion, relaxed 32 placings, and has a work of separation of 2.25 J/m² for this one", "NiSi₂ ends, before relaxing and in one cell of its face, in Si, Ni at 0.8 Å, Si at 1.6 Å"], "other_endings": [], "bonding": "shortest distance across 2.44 Å (Si–Ag, the film's atom first); contacts within 1.17 times their covalent radii and 0.7 Å of both atoms' shortest: Si–Ag 21.8 per nm² at 2.44–2.96 Å, Ni–Ag 5.9 per nm² at 2.77–3.12 Å", "structure": {"cell_A": [[-1.443, 7.5, 0.0], [-5.774, -5.0, 0.0], [0.0, 0.0, 35.84]], "symbols": "Ag Ag Ag Ag Ag Ag Ag Ag Ag Ag Ag Ag Ag Ag Ag Ag Ag Ag Ag Ag Ag Ag Ag Ag Ag Ag Ag Ag Ag Ag Ag Ag Ag Ag Ag Si Ni Si Si Ni Si Si Ni Si Si Ni Si Si Ni Si Si Ni Si Si Ni Si Si Ni Si Si Ni Si Si Ni Si Si Ni Si Si Ni Si Si Ni Si Si Ni Si Si Ni Si Si Ni Si", "substrate_atoms": 35, "positions_from_the_learned_potential_A": [[-4.33, -0.83, 6.82], [-4.33, -2.5, 9.18], [-2.89, -1.67, 11.53], [-4.33, -0.78, 13.91], [-4.36, -2.48, 16.13], [-5.77, 1.67, 6.82], [-5.77, -0.0, 9.18], [-4.33, 0.83, 11.53], [-5.79, 1.66, 13.83], [-5.81, 0.09, 16.31], [-2.89, 1.67, 6.82], [-2.89, -0.0, 9.18], [-1.44, 0.83, 11.53], [-2.84, 1.64, 13.9], [-2.88, 0.03, 16.51], [-4.33, 4.17, 6.82], [-4.33, 2.5, 9.18], [-2.89, 3.33, 11.53], [-4.33, 4.17, 13.84], [-4.3, 2.51, 16.09], [-5.77, -3.33, 6.82], [-7.22, 2.5, 9.18], [-5.77, 3.33, 11.53], [-5.77, -3.32, 13.85], [-7.2, 2.47, 16.13], [-1.44, 4.17, 6.82], [-1.44, 2.5, 9.18], [-5.77, -1.67, 11.53], [-1.45, 4.16, 13.94], [-1.34, 2.5, 16.34], [-1.44, -0.83, 6.82], [-2.89, 5.0, 9.18], [-1.44, 5.83, 11.53], [-1.48, -0.86, 13.92], [-2.96, 4.93, 16.34], [-5.03, -0.31, 29.02], [-5.75, -2.4, 28.26], [-3.58, -1.98, 27.55], [-5.75, -2.39, 25.98], [-3.58, -1.98, 25.19], [-5.03, -0.31, 24.45], [-3.59, -1.98, 22.88], [-5.04, -0.31, 22.13], [-5.75, -2.4, 21.36], [-5.05, -0.31, 19.8], [-5.75, -2.38, 19.05], [-3.54, -1.92, 18.36], [-5.75, 3.44, 29.02], [-6.47, 1.35, 28.26], [-4.3, 1.77, 27.55], [-6.47, 1.36, 25.98], [-4.3, 1.77, 25.19], [-5.75, 3.44, 24.45], [-4.31, 1.77, 22.88], [-5.75, 3.44, 22.11], [-6.47, 1.36, 21.36], [-5.76, 3.44, 19.74], [-6.49, 1.36, 19.05], [-4.29, 1.71, 18.37], [-2.14, 2.19, 29.02], [-2.86, 0.1, 28.26], [-0.69, 0.52, 27.55], [-2.86, 0.11, 25.98], [-0.7, 0.52, 25.19], [-2.14, 2.19, 24.45], [-0.7, 0.52, 22.88], [-2.14, 2.2, 22.13], [-2.86, 0.11, 21.45], [-2.14, 2.2, 19.8], [-2.87, 0.11, 19.22], [-0.78, 0.55, 18.36], [-2.86, 5.94, 29.02], [-3.58, 3.85, 28.26], [-1.42, 4.27, 27.55], [-3.58, 3.86, 25.98], [-1.42, 4.27, 25.19], [-2.86, 5.94, 24.45], [-1.42, 4.27, 22.9], [-2.86, 5.93, 22.14], [-3.59, 3.85, 21.36], [-2.86, 5.93, 19.8], [-3.59, 3.85, 19.06], [-1.43, 4.27, 18.33]], "relaxed_positions_A": [[-4.33, -0.83, 6.82], [-4.33, -2.5, 9.18], [-2.89, -1.67, 11.53], [-4.33, -0.77, 13.91], [-4.34, -2.48, 16.13], [-5.77, 1.67, 6.82], [-5.77, -0.0, 9.18], [-4.33, 0.83, 11.53], [-5.78, 1.67, 13.83], [-5.81, 0.08, 16.29], [-2.89, 1.67, 6.82], [-2.89, -0.0, 9.18], [-1.44, 0.83, 11.53], [-2.83, 1.65, 13.91], [-2.88, 0.02, 16.48], [-4.33, 4.17, 6.82], [-4.33, 2.5, 9.18], [-2.89, 3.33, 11.53], [-4.33, 4.17, 13.84], [-4.3, 2.5, 16.1], [-5.77, -3.33, 6.82], [-7.22, 2.5, 9.18], [-5.77, 3.33, 11.53], [-5.76, -3.33, 13.85], [-7.21, 2.47, 16.13], [-1.44, 4.17, 6.82], [-1.44, 2.5, 9.18], [-5.77, -1.67, 11.53], [-1.44, 4.17, 13.93], [-1.35, 2.5, 16.32], [-1.44, -0.83, 6.82], [-2.89, 5.0, 9.18], [-1.44, 5.83, 11.53], [-1.48, -0.86, 13.92], [-2.95, 4.93, 16.32], [-5.04, -0.31, 29.09], [-5.76, -2.4, 28.34], [-3.59, -1.98, 27.63], [-5.76, -2.4, 26.05], [-3.59, -1.98, 25.26], [-5.03, -0.31, 24.52], [-3.59, -1.98, 22.95], [-5.05, -0.31, 22.2], [-5.75, -2.4, 21.39], [-5.04, -0.32, 19.84], [-5.75, -2.39, 19.11], [-3.53, -1.94, 18.39], [-5.76, 3.44, 29.09], [-6.48, 1.35, 28.34], [-4.31, 1.77, 27.63], [-6.48, 1.35, 26.05], [-4.31, 1.77, 25.26], [-5.76, 3.44, 24.52], [-4.31, 1.78, 22.95], [-5.76, 3.44, 22.17], [-6.48, 1.35, 21.4], [-5.75, 3.44, 19.79], [-6.48, 1.35, 19.12], [-4.3, 1.71, 18.4], [-2.15, 2.19, 29.09], [-2.87, 0.1, 28.34], [-0.7, 0.52, 27.63], [-2.87, 0.1, 26.05], [-0.7, 0.52, 25.26], [-2.15, 2.19, 24.52], [-0.7, 0.52, 22.95], [-2.14, 2.2, 22.2], [-2.87, 0.1, 21.47], [-2.14, 2.2, 19.84], [-2.86, 0.11, 19.25], [-0.76, 0.54, 18.39], [-2.87, 5.94, 29.09], [-3.59, 3.85, 28.34], [-1.42, 4.27, 27.63], [-3.59, 3.85, 26.05], [-1.43, 4.27, 25.26], [-2.87, 5.94, 24.52], [-1.42, 4.27, 22.96], [-2.86, 5.93, 22.2], [-3.59, 3.85, 21.4], [-2.86, 5.93, 19.84], [-3.58, 3.85, 19.12], [-1.43, 4.26, 18.36]], "largest_force_eV_per_A": 0.011}, "run_times": ["structure search with the learned potential PET-MAD and D3 (83 atoms): 118 s on 16 vCPUs (AMD EPYC).", "r²SCAN+rVV10 relaxation of a slab in our DFT code, 3 runs (35 to 83 atoms): 31 to 301 s each on 16 vCPUs (AMD EPYC, Intel Xeon).", "r²SCAN+rVV10 single point of a slab in our DFT code, 3 runs (35 to 83 atoms): 40 to 479 s each on 16 vCPUs (AMD EPYC, Intel Xeon)."]}